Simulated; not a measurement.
{"formula": "Au6In", "space_group": "R-3", "property": "Bader charges", "method": {"name": "r²SCAN, with Bader's analysis of the density", "program": "our DFT code", "known_error": "In our tests on over 100 crystals, our DFT code's and VASP's mean charges of an element differed by 0.01 e in the median, and by about 0.3 e at most, in perchlorates, where our DFT code's match a calculation with all the electrons."}, "notes": ["A Bader charge is not an oxidation state: in a salt it's usually smaller, and in an alloy it also counts how the atoms share the space.", "Our own script averages the atoms' charges, and gives any maximum of the density on a bond between two like atoms of a non-metal or metalloid to those atoms.", "Electrons between the atoms, as in an electride, count as an atom's unless the density has a maximum there.", "The values leave out spin–orbit coupling."], "values": {"mean_charges_e": {"Au": -0.12, "In": 0.73}, "mean_basin_volumes_Å3": {"Au": 18.5, "In": 16.5}}, "structure": {"cell": {"a": 12.315, "c": 2.914}, "sites": [["Au", "18f", 0.0524, 0.2421, 0.6324], ["In", "3a", 0, 0, 0]], "relaxed_in": "r²SCAN", "starting_structure": "a calculated one from the Alexandria database"}, "ground_state": {"method": "r²SCAN", "program": "our DFT code", "energy_above_hull_meV_per_atom": 66, "magnetic_order": "none"}, "run_times": {"this_property": ["Our DFT code, r²SCAN single point with Bader charges (7 atoms, 640 k-points): 26 s on 4 vCPUs (AMD EPYC)."]}}